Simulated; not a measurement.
{"material": "amorphous Hf₄₁Zr₃₅Al₂₄ oxynitride with 10% N", "family": "amorphous high-κ oxides", "design": {"base": "Hf", "second": "Al", "second_percent": 24, "third": "Zr", "third_percent": 35, "fourth": null, "fourth_percent": 0, "nitrogen": 10}, "nominal_atomic_percent": {"Al": 8.6, "Hf": 14.69, "N": 6.42, "O": 57.75, "Zr": 12.54}, "method": "One cell of this glass, which learned potentials quenched from the melt and DFT then relaxed. One cell's values scatter about the glass's. Springs kept the hot anions from pairing. So fast a quench leaves more disorder than a real glass has, and the composition may really crystallise or unmix. VASP then calculated the cells in r²SCAN+rVV10 at one k-point, without spin. A cell counts as relaxed if no force is over 0.15 eV/Å. A learned potential proposes how the ions follow a strain or a field, and directions in which it slides are pinned. That can leave one cell's modulus a fifth too high. The moduli are Voigt's averages, an upper bound. Neighbours are counted within 1.32 times the cation's usual distance to its three nearest anions, and their means are over the cations. The mean bond length averages each kind of bond's median. The formation energy is from the elements' crystals and molecules, whose runs had their own cutoff and k-meshes, with no correction. The electrons' responses are plain r²SCAN's. The spectrum is of independent electrons on a finer mesh, with the empty bands raised by HSE06's shift. Tauc's line is fitted where α is 30,000 to 200,000 per cm, and no gap is given where it ends well below the cells' lowest transitions. The index is at 633 nm, from ε∞ in a finite field, with that spectrum's dispersion.", "check_against_measurements": {"summary": "Against measurements on dense films and bulk glasses of oxides and oxynitrides, this method's mean error, and its root-mean-square error in a change, were: density 1% low and 5% (45 cases); Young's modulus 18% low and 21% (29 cases); index 1% high and 3% (34 cases); dielectric constant κ 3% low and 37% (76 cases); Tauc gap 13% low and 23% (31 cases, and 1 with no value). Over amorphous materials of all sorts, they were 1% high and 2% for 50 bond lengths, and 1% high and 13% for 53 coordination numbers. No formation energy or thermal conductivity was compared.", "properties": {"density": {"bar": "met", "least_change_taken_as_resolved": "12%"}, "Young's modulus": {"bar": "missed, with an error in a change of 21% (23% among films), against a bar of 11% and 64% for predicting no change", "least_change_taken_as_resolved": "26%"}, "refractive index": {"bar": "missed, with an error in a change of 4.1% among films, against a bar of 3.5% and 19% for predicting no change", "least_change_taken_as_resolved": "7%"}, "dielectric constant κ": {"bar": "missed, with an error in a change of 37% (45% among films), against a bar of 15% and 90% for predicting no change", "least_change_taken_as_resolved": "57%"}, "Tauc gap": {"bar": "missed, with an error in a change of 23%, against a bar of 9% and 39% for predicting no change", "least_change_taken_as_resolved": "26%"}, "mean bond length": {"bar": "missed, with an error in a change of 2.7% among films, against a bar of 2% and 22% for predicting no change", "least_change_taken_as_resolved": "4%"}, "mean coordination number": {"bar": "missed, with an error in a change of 13% (15% among films), against a bar of 10% and 69% for predicting no change", "least_change_taken_as_resolved": "17%"}}}, "known_limit": "In the comparison with measurements, five of nine films with much La or Zr had a calculated κ of 1.6 to 1.8 times the measured one, though two of LaLuO₃ had a third too little. So a rise in κ that comes from adding either may not be real.", "atoms_in_the_cell": {"Al": 8, "Hf": 14, "N": 6, "O": 57, "Zr": 13}, "density_g_per_cm3": 6.698, "youngs_modulus_gpa": 152.186, "mean_coordination": 5.771, "mean_bond_length_angstrom": 2.06, "formation_energy_ev_per_atom": -3.375, "static_dielectric_constant": 17.956, "refractive_index": 2.116, "tauc_gap_ev": 4.311, "bulk_modulus_gpa": 127.607, "shear_modulus_gpa": 58.478, "electronic_dielectric_constant": 4.314, "hse06_gap_between_levels_at_gamma_ev": 4.226, "failures": [], "structure_from_the_learned_potential": {"cubic_cell_side_angstrom": 10.678, "positions_angstrom": {"Al": [[4.684, 8.384, 1.617], [9.899, 4.427, 5.729], [8.661, 2.589, 2.105], [1.515, 5.548, 9.27], [4.588, 7.391, 4.879], [9.285, 6.59, 10.311], [7.335, 9.824, 2.387], [3.64, 8.612, 8.376]], "Hf": [[6.737, 4.077, 7.476], [1.747, 2.806, 0.766], [4.806, 4.461, 4.399], [9.024, 1.704, 7.148], [1.407, 2.907, 4.448], [9.467, 9.449, 8.159], [4.276, 3.454, 9.484], [10.258, 5.609, 2.531], [1.206, 8.258, 0.04], [2.558, 5.818, 6.454], [6.456, 6.707, 9.396], [6.649, 1.875, 4.453], [6.942, 1.026, 9.926], [3.813, 0.425, 10.221]], "N": [[10.569, 9.653, 9.834], [2.827, 1.827, 8.985], [2.654, 7.659, 5.211], [5.249, 1.929, 10.515], [7.9, 0.102, 8.15], [2.705, 4.596, 8.156]], "O": [[10.352, 2.166, 8.58], [2.8, 4.434, 4.871], [1.514, 6.382, 2.741], [8.509, 6.441, 3.01], [4.925, 4.919, 2.421], [9.198, 0.979, 2.677], [8.113, 8.486, 6.628], [5.868, 8.479, 5.416], [7.635, 6.277, 0.386], [4.525, 5.896, 5.942], [0.897, 1.101, 3.928], [8.152, 2.15, 0.46], [9.576, 4.042, 1.445], [4.149, 7.347, 3.115], [7.86, 10.23, 0.702], [0.173, 6.743, 9.254], [0.094, 2.774, 6.083], [6.186, 3.59, 5.555], [0.803, 4.019, 9.943], [2.319, 6.448, 10.516], [0.598, 9.379, 1.77], [7.2, 6.047, 7.559], [6.418, 8.294, 2.318], [5.109, 2.819, 7.702], [5.741, 4.865, 9.239], [5.216, 0.006, 8.673], [7.438, 3.152, 3.174], [4.604, 2.37, 3.856], [2.489, 7.412, 7.802], [5.711, 0.585, 6.026], [7.712, 2.637, 8.7], [8.437, 7.724, 9.129], [8.452, 9.277, 3.724], [0.052, 1.77, 0.492], [1.692, 3.569, 2.511], [9.013, 5.098, 9.245], [10.319, 0.009, 6.659], [5.351, 8.12, 8.388], [0.55, 9.127, 4.559], [8.557, 3.716, 6.639], [9.054, 6.118, 5.551], [4.816, 10.061, 1.093], [2.837, 9.304, 9.756], [2.543, 2.11, 6.185], [3.278, 4.147, 0.428], [3.252, 9.878, 7.111], [0.4, 5.232, 6.875], [10.327, 6.946, 0.984], [2.82, 1.16, 1.222], [10.508, 4.283, 4.107], [10.594, 8.06, 7.108], [6.246, 6.204, 4.216], [3.339, 10.018, 3.614], [5.089, 6.924, 0.574], [8.37, 1.181, 5.278], [2.862, 8.208, 1.38], [6.277, 0.394, 3.086]], "Zr": [[6.387, 9.629, 7.11], [4.056, 1.177, 7.096], [9.951, 0.058, 4.413], [1.469, 2.927, 7.819], [9.356, 6.472, 7.542], [9.461, 3.299, 10.019], [2.048, 8.424, 3.294], [1.563, 8.907, 6.351], [7.761, 7.546, 4.769], [9.975, 10.623, 0.843], [4.245, 0.717, 2.658], [3.213, 5.929, 1.568], [6.559, 6.234, 2.124]]}}, "structure_relaxed_by_dft": {"cubic_cell_side_angstrom": 10.668, "positions_angstrom": {"Al": [[4.67, 8.368, 1.619], [9.893, 4.417, 5.707], [8.641, 2.606, 2.101], [1.526, 5.547, 9.255], [4.605, 7.357, 4.877], [9.276, 6.58, 10.301], [7.319, 9.803, 2.384], [3.635, 8.586, 8.375]], "Hf": [[6.735, 4.085, 7.472], [1.744, 2.805, 0.754], [4.82, 4.444, 4.407], [9.012, 1.706, 7.144], [1.417, 2.915, 4.431], [9.454, 9.436, 8.149], [4.282, 3.468, 9.471], [10.232, 5.615, 2.535], [1.203, 8.243, 0.046], [2.564, 5.813, 6.447], [6.466, 6.708, 9.385], [6.648, 1.866, 4.447], [6.918, 1.019, 9.92], [3.798, 0.416, 10.205]], "N": [[10.569, 9.644, 9.826], [2.818, 1.816, 8.965], [2.671, 7.648, 5.22], [5.222, 1.928, 10.529], [7.888, 0.099, 8.149], [2.716, 4.587, 8.151]], "O": [[10.337, 2.157, 8.573], [2.808, 4.428, 4.868], [1.489, 6.387, 2.764], [8.48, 6.44, 3.011], [4.909, 4.889, 2.424], [9.189, 1.006, 2.673], [8.113, 8.49, 6.613], [5.864, 8.471, 5.407], [7.632, 6.282, 0.392], [4.535, 5.871, 5.959], [0.908, 1.113, 3.894], [8.118, 2.165, 0.462], [9.565, 4.047, 1.435], [4.135, 7.32, 3.118], [7.849, 10.222, 0.709], [0.165, 6.72, 9.247], [0.093, 2.77, 6.056], [6.209, 3.572, 5.555], [0.798, 4.01, 9.909], [2.293, 6.427, 10.531], [0.597, 9.368, 1.763], [7.189, 6.059, 7.538], [6.4, 8.28, 2.333], [5.098, 2.827, 7.685], [5.761, 4.856, 9.24], [5.221, 0.02, 8.671], [7.411, 3.172, 3.163], [4.596, 2.364, 3.87], [2.475, 7.391, 7.817], [5.716, 0.594, 6.02], [7.694, 2.621, 8.682], [8.43, 7.717, 9.118], [8.456, 9.282, 3.709], [0.043, 1.777, 0.483], [1.71, 3.615, 2.493], [8.973, 5.094, 9.24], [10.305, 0.02, 6.657], [5.35, 8.117, 8.393], [0.562, 9.127, 4.567], [8.573, 3.744, 6.666], [9.059, 6.109, 5.53], [4.813, 10.038, 1.08], [2.836, 9.284, 9.751], [2.539, 2.103, 6.174], [3.271, 4.143, 0.413], [3.274, 9.856, 7.111], [0.414, 5.22, 6.853], [10.311, 6.943, 0.985], [2.806, 1.159, 1.212], [10.49, 4.265, 4.082], [10.585, 8.046, 7.107], [6.223, 6.194, 4.221], [3.353, 10.007, 3.587], [5.078, 6.904, 0.578], [8.372, 1.207, 5.269], [2.857, 8.191, 1.384], [6.279, 0.397, 3.079]], "Zr": [[6.377, 9.623, 7.101], [4.05, 1.188, 7.086], [9.953, 0.071, 4.403], [1.456, 2.929, 7.814], [9.354, 6.448, 7.527], [9.437, 3.294, 10.008], [2.055, 8.416, 3.301], [1.561, 8.902, 6.362], [7.755, 7.542, 4.76], [9.969, 10.611, 0.842], [4.25, 0.728, 2.636], [3.186, 5.895, 1.592], [6.537, 6.208, 2.118]]}}, "run_times": ["melt and quench on the learned potential PET-MAD-S 1.6 (with VASP's single points, to correct its pressure), 6 runs (98 to 103 atoms): 3,994 to 7,244 s each on 4 vCPUs (AMD EPYC, Intel Xeon).", "r²SCAN+rVV10 relaxation in VASP, 6 runs (98 to 103 atoms): 337 to 1,197 s each on 16 vCPUs (AMD EPYC, Intel Xeon).", "r²SCAN response to a field in VASP, 4 runs (98 to 103 atoms): 840 to 2,332 s each on 16 vCPUs (AMD EPYC, Intel Xeon).", "r²SCAN+rVV10 force constants in VASP, 4 runs (98 to 103 atoms): 697 to 1,051 s each on 16 vCPUs (AMD EPYC, Intel Xeon).", "r²SCAN+rVV10 elastic constants in VASP, 6 runs (98 to 103 atoms): 645 to 1,458 s each on 16 vCPUs (AMD EPYC, Intel Xeon).", "HSE06 levels in VASP, 4 runs (98 to 103 atoms): 129 to 320 s each on 16 vCPUs (AMD EPYC).", "r²SCAN optical spectrum in VASP, 4 runs (98 to 103 atoms): 405 to 965 s each on 16 vCPUs (AMD EPYC, Intel Xeon)."]}